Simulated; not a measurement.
{"formula": "Ba2Ag4Au3In", "space_group": "P-4m2", "property": "Mössbauer parameters", "of": {"nucleus": "197Au"}, "method": {"name": "r²SCAN", "program": "dft", "known_error": "Those of linear gold(I) were 11 to 38% too small, and those of square-planar gold(III) up to 1.9 mm/s off, most of all where the measured one is near zero."}, "notes": ["Spin–orbit coupling is left out, which can move the gradients at and beside Au and In. In our tests it moved some heavy elements' by next to nothing, and Bi's in Bi₂Se₃ by over half.", "The line was fitted to shifts from −1.47 to +2.45 mm/s, so one outside that range may be further off."], "caution": "Some of these results are doubtful; see the notes after them.", "values": {"sites": {"Au1": {"isomer_shift_mm_per_s": null, "quadrupole_splitting_mm_per_s": 0.41, "Vzz_1e21_V_per_m2": 3.82, "asymmetry": 0, "Vzz_axis": "along c"}, "Au2": {"isomer_shift_mm_per_s": null, "quadrupole_splitting_mm_per_s": -2.62, "Vzz_1e21_V_per_m2": -24.7, "asymmetry": 0.05, "Vzz_axis": "along c (towards a neighbouring Ag)"}}}, "structure": {"cell": {"a": 4.457, "c": 12.471}, "sites": [["Ba", "2g", 0, 0.5, 0.2403], ["Ag", "1a", 0, 0, 0], ["Ag", "1b", 0.5, 0.5, 0], ["Ag", "2g", 0, 0.5, 0.6405], ["Au", "1c", 0.5, 0.5, 0.5], ["Au", "2g", 0, 0.5, 0.8604], ["In", "1d", 0, 0, 0.5]], "relaxed_in": "r²SCAN", "starting_structure": "a calculated one from the Alexandria database"}, "ground_state": {"method": "r²SCAN", "program": "dft", "energy_above_hull_meV_per_atom": 76, "magnetic_order": "none"}, "notes_on_the_results": {"notes": ["The parameters are for atoms at rest. Velocities are for the γ ray of 77.3 keV. The splitting has the sign of eQVzz, for the ground level's tabulated quadrupole moment Q of +547 mb (Stone, IAEA, INDC(NDS)-0833, 2021). A site's number counts its element's sites in the structure's order.", "At Au1 the isomer shift comes out as +3.29 mm/s.", "At Au1, a coarser mesh of k-points changes the quadrupole splitting by 0.03 mm/s.", "At Au2 the isomer shift comes out as +5.33 mm/s.", "By Löwdin's projections in the DFT code, Au1's d orbitals hold 9.75 electrons, and dxy + dx²−y² − (dxz + dyz)/2 − dz² is −0.03, with z along the axis of Vzz; Au2's d orbitals hold 9.75 electrons, and dxy + dx²−y² − (dxz + dyz)/2 − dz² is 0.00, with z along the axis of Vzz. These counts move charge from anions to cations, so they compare only between sites with like neighbours, and to about 0.03 electron. A positive imbalance makes Vzz more positive, but uneven p orbitals, which aren't counted, often outweigh it.", "The isomer shift is against a source in Pt, from the density at the nucleus by a straight line that is fitted to the measured shifts of 12 sites. It misses those by nearly a fifth of their range, so the shift isn't given as a value."]}, "run_times": {"this_property": ["r²SCAN single point with electric field gradients (10 atoms, 1,620 k-points): 92 s on 4 vCPUs (Intel Xeon).", "r²SCAN single point with electric field gradients on a coarser k-mesh as a check (10 atoms, 768 k-points): 82 s on 4 vCPUs (Intel Xeon).", "r²SCAN single point (10 atoms, 384 k-points): 62 s on 4 vCPUs (AMD EPYC).", "Together these used 16 vCPU-minutes."]}}